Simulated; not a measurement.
{"formula": "SnNb6S8", "space_group": "P-3", "property": "optical response and colour of a metal", "method": {"name": "r²SCAN", "program": "dft", "known_error": "In our tests on 21 metals, its reflectance near 633 nm missed the measured one by 4 percentage points in the median, but by 19 to 28 in copper, TiN and AuAl₂, and in an earlier test by 38 in VN."}, "notes": ["The spectrum is that of independent particles, without local fields or spin–orbit coupling. The free electrons' damping isn't calculated, but taken as 0.1 eV. The transitions between bands are smeared by 0.1 eV, and their lifetimes, which would smooth peaks and dips, are left out.", "A reflectance is a flat surface's at normal incidence, and the colour is that of its mirror reflection in daylight. They and ε are means over polarisations. The film is free-standing and has that mean ε, and the sunlight is AM1.5G. The sphere is far smaller than the wavelength, and a value for a range is a mean over photon energy.", "The lowest plasmon is taken as the first energy at which ε₁ rises through zero with an ε₂ under 2, or under 5 if that zero is sharp. The strongest peak of energy loss can lie far higher. Over 8 eV ε₁ often grazes zero, so the plasmon can be many eV wide, and another zero could have counted. Its energy hasn't been tested against measurement."], "caution": "Some of these results are doubtful; see the notes after them.", "values": {"unscreened_plasma_energy_of_free_electrons_eV": 2.07, "least_unscreened_plasma_energy_over_polarisations_eV": 0.56, "polarisation_of_plasmon_and_onset": "along c", "lowest_plasmon_eV": 21.33, "interband_onset_eV": null, "reflectance_percent": {"450 nm": 41, "550 nm": 45, "633 nm": 46, "650 nm": 46}, "permittivity_at_633_nm": {"ε1": 8.4, "ε2": 17}, "interband_ε2": {"0.5 eV": 22, "0.75 eV": 13, "1 eV": 12, "1.25 eV": 14, "1.5 eV": 16, "2 eV": 16, "3 eV": 11, "5 eV": 11}, "colour_CIELAB": {"L*": 72, "a*": 0, "b*": 4, "C*": 4}, "sunlight_absorbed_by_an_opaque_piece_percent": 54, "daylight_through_a_10_nm_film_percent": 29, "width_of_hyperbolic_range_eV": 0.39, "absorption_of_a_small_sphere_in_water_um2_per_um3": {"400 to 700 nm": 13, "700 to 1350 nm": 5.0}, "mean_interband_ε2_from_800_to_2500_nm": 14}, "structure": {"cell": {"a": 9.639, "c": 3.384}, "sites": [["Sn", "1a", 0, 0, 0], ["Nb", "6g", 0.1103, 0.4866, 0.249], ["S", "2d", "1/3", "2/3", 0.7494], ["S", "6g", 0.0562, 0.7146, 0.2509]], "relaxed_in": "r²SCAN", "starting_structure": "a calculated one from the Materials Project"}, "ground_state": {"method": "r²SCAN", "program": "dft", "energy_above_hull_meV_per_atom": 50, "magnetic_order": "none"}, "notes_on_the_results": {"notes": ["The free electrons' plasma energy is 2.07 eV (0.6 across c and 3.5 along c). The plasmon is given for light polarised along c, where the crystal conducts best. That polarisation's ε₁ first rises through zero at 1.16 eV, but with an ε₂ of 13 that is too damped to count as a plasmon. The lowest zero that is sharp, or has little loss, is the plasmon at 21.33 eV.", "Up to 8 eV, the mean ε₂ of the transitions between bands has local peaks of 18 at 1.9 eV and 12 at 5.1 eV. For light polarised along c, the ε₂ of the transitions between bands is already over 1 at 0.3 eV, the lowest energy that is looked at, so no onset is given. A clear window, in which it stays under 1 just above the plasmon, is looked for only where the plasmon lies under 5 eV.", "At 633 nm, depending on the polarisation, it reflects 47% across c and 42% along c, a contrast of 5 points.", "The absorption of a small sphere of it in water has no strong, clear peak between 0.5 and 5 eV, but rises to 34 μm² per μm³ by 5 eV. The sphere's plasmon needs ε₁ near −3.5 and a small ε₂.", "From 0.43 eV to 0.82 eV the crystal is hyperbolic: ε₁ is negative for one polarisation and positive for another, and in both larger in size than ε₂. The loss matters least at 0.68 eV, where ε is 26 + 11i across c and −39 + 22i along c. Its lower end is set by the negative ε₁, and just beyond it ε is −98 + 101i along c. Its upper end is set by the negative ε₁, and just beyond it ε is −16 + 17i along c.", "Its free electrons move almost only along one direction. Such a metal often opens a gap by a Peierls distortion, which needs a larger cell or less symmetry than the relaxation allows."]}, "run_times": {"this_property": ["r²SCAN single point with independent-particle optics (15 atoms, 325 k-points, 181 bands, k·p interpolation between the k-points): 57 s on 16 vCPUs (AMD EPYC)."]}}